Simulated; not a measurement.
{"formula": "Hf2ZrNi2", "space_group": "P4/mbm", "property": "plasma frequency and Fermi velocity", "method": {"name": "r²SCAN", "program": "The DFT code and BoltzTraP2 26.3.1", "known_error": "In our tests on 28 metals, its plasma frequencies missed the measured ones by 13% in the median and were mostly too high, most of all in the magnets Fe and FeSn, at 1.7 and 2.6 times the measured."}, "notes": ["BoltzTraP2 interpolated the bands from 784 irreducible k-points. The sums over the Fermi surface are at 300 K, without spin–orbit coupling. The plasma frequency is Drude's, unscreened. All electrons are taken to have one mean free path λ, which isn't calculated. Correlations that make electrons heavier are left out."], "values": {"plasma_frequency_eV": 2.9, "rms_fermi_velocity_1e5_m_per_s": 2.48, "resistivity_times_mean_free_path_1e-16_ohm_m2": 15.5, "lowest_plasma_frequency_eV": 2.34, "highest_plasma_frequency_eV": 3.78, "resistivity_times_mean_free_path_along_best_axis_1e-16_ohm_m2": 9.22, "resistivity_times_mean_free_path_along_worst_axis_1e-16_ohm_m2": 23.5}, "structure": {"cell": {"a": 7.3, "c": 3.255}, "sites": [["Hf", "4g", 0.1641, 0.6641, 0], ["Zr", "2b", 0, 0, 0.5], ["Ni", "4h", 0.3752, 0.8752, 0.5]], "relaxed_in": "r²SCAN", "starting_structure": "a calculated one from the Alexandria database"}, "ground_state": {"method": "r²SCAN", "program": "dft", "energy_above_hull_meV_per_atom": 66, "magnetic_order": "none"}, "notes_on_the_results": {"notes": ["The plasma frequency is 2.34 eV in the ab plane and 3.78 along c, with a root mean square of 2.90. On their own k-mesh, these sums have 0.91 states per eV and atom at the Fermi level.", "The resistivity times λ is 23.5 × 10⁻¹⁶ Ω m² in the ab plane and 9.22 along c, with a harmonic mean of 15.5."]}, "run_times": {"this_property": ["r²SCAN single point with band energies (10 atoms, 252 k-points, bands at 60 k-points): 30 s on 4 vCPUs (Intel Xeon).", "r²SCAN single point with band energies, 6 runs (10 atoms, 252 k-points): from 11 s (bands at 300 k-points) to 43 s (bands at 320 k-points) on 16 vCPUs (Intel Xeon), summing to 2.5 min.", "BoltzTraP2, band interpolation and Boltzmann transport, 4 runs (10 atoms): from 3 s (10 bands, 60 irreducible k-points) to 7 s (14 bands, 784 irreducible k-points) on 4 vCPUs (Intel Xeon), summing to 17 s.", "Together these used 43 vCPU-minutes."]}}